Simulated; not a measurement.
{"series": "Ions by the loss of NH2 from BFₙ(NH2), in the gas", "what_changes": "the number of F ligands, n", "about": "These values are gathered from the members' own records, and the series may have further members that aren't given here. A pair of members is compared in the methods that have both. The methods disagree on it if two put it in opposite orders, each by more than any stated margin, and it's otherwise too close to tell if one is within that margin. Signs are counted likewise. A percentage is null where the mean size is within the margin. Agreement between methods doesn't show that they're right.", "quantities": [{"quantity": "the threshold at 0 K of dissociative attachment, with the electron on what is lost, in eV", "methods_and_checks": ["A threshold is the least energy that an electron has to bring for the parts at rest, with no barrier or resonance calculated, and a negative one means that the step gives out energy. Single points in PySCF, in a triple-zeta basis with diffuse functions (quadruple zeta for CCSD(T)), on ωB97X-D3(BJ) structures, with a shared spin–orbit shift and, unless the value is vertical, zero-point energy. A member may never have been made. Each ion has the lowest form that any start reached. Other isomers weren't searched for, and may lie lower. Thresholds of attachment aren't checked against measurements."], "members": [{"member": "e⁻ + B(NH2) → B + NH2⁻", "ωB97M-V": 5.03, "PBE0-D3(BJ)": 5.0, "r²SCAN-D4": 4.89, "B2GP-PLYP-D3(BJ)": 4.86, "CCSD(T)": 4.78}, {"member": "e⁻ + BF(NH2) → BF + NH2⁻", "ωB97M-V": 2.6, "PBE0-D3(BJ)": 3.08, "r²SCAN-D4": 3.11, "B2GP-PLYP-D3(BJ)": 2.79, "CCSD(T)": 2.49}, {"member": "e⁻ + BF2(NH2) → BF2 + NH2⁻", "ωB97M-V": 5.23, "PBE0-D3(BJ)": 5.15, "r²SCAN-D4": 5.0, "B2GP-PLYP-D3(BJ)": 5.12, "CCSD(T)": 5.08}], "agreement": {"margin": 0.05, "all methods": {"on_each_member's_sign": {"agree": 3, "disagree": 0}, "on_each_pair's_order": {"agree": 3, "disagree": 0}}, "PBE0-D3(BJ) against ωB97M-V": {"on_each_member's_sign": {"agree": 3, "disagree": 0}, "on_each_pair's_order": {"agree": 3, "disagree": 0}, "mean_difference": 0.123, "mean_absolute_difference_as_percent_of_the_mean_size": 4.6, "mean_absolute_difference_in_changes_between_members_as_percent_of_their_mean_size": 21.3}, "r²SCAN-D4 against ωB97M-V": {"on_each_member's_sign": {"agree": 3, "disagree": 0}, "on_each_pair's_order": {"agree": 3, "disagree": 0}, "mean_difference": 0.0467, "mean_absolute_difference_as_percent_of_the_mean_size": 6.8, "mean_absolute_difference_in_changes_between_members_as_percent_of_their_mean_size": 28.1}, "B2GP-PLYP-D3(BJ) against ωB97M-V": {"on_each_member's_sign": {"agree": 3, "disagree": 0}, "on_each_pair's_order": {"agree": 3, "disagree": 0}, "mean_difference": -0.03, "mean_absolute_difference_as_percent_of_the_mean_size": 3.7, "mean_absolute_difference_in_changes_between_members_as_percent_of_their_mean_size": 13.7}, "CCSD(T) against ωB97M-V": {"on_each_member's_sign": {"agree": 3, "disagree": 0}, "on_each_pair's_order": {"agree": 3, "disagree": 0}, "mean_difference": -0.17, "mean_absolute_difference_as_percent_of_the_mean_size": 4.0, "mean_absolute_difference_in_changes_between_members_as_percent_of_their_mean_size": 5.3}}}, {"quantity": "the threshold at 0 K of dissociative ionisation, in eV", "methods_and_checks": ["A threshold is the least energy that an electron has to bring for the parts at rest, with no barrier or resonance calculated, and a negative one means that the step gives out energy. Single points in PySCF, in a triple-zeta basis with diffuse functions (quadruple zeta for CCSD(T)), on ωB97X-D3(BJ) structures, with a shared spin–orbit shift and, unless the value is vertical, zero-point energy. A member may never have been made. Each ion has the lowest form that any start reached. Other isomers weren't searched for, and may lie lower. The check that follows covers only the members that are marked as within it. On 16 measured thresholds of dissociative ionisation (of halomethanes, three hydrides and three carbonyls), ωB97M-V is off by a mean of 0.25 eV (2.1%), which passes the limit of 3% that was set beforehand, as do its trends."], "members": [{"member": "e⁻ + B(NH2) → B⁺ + NH2 + 2 e⁻", "ωB97M-V": 13.95, "PBE0-D3(BJ)": 14.18, "r²SCAN-D4": 14.19, "B2GP-PLYP-D3(BJ)": 13.97, "CCSD(T)": 13.73}, {"member": "e⁻ + BF(NH2) → BF⁺ + NH2 + 2 e⁻", "ωB97M-V": 14.35, "PBE0-D3(BJ)": 14.47, "r²SCAN-D4": 14.33, "B2GP-PLYP-D3(BJ)": 14.31, "CCSD(T)": 14.33}], "agreement": {"margin": 0.05, "all methods": {"on_each_member's_sign": {"agree": 2, "disagree": 0}, "on_each_pair's_order": {"agree": 1, "disagree": 0}}, "PBE0-D3(BJ) against ωB97M-V": {"on_each_member's_sign": {"agree": 2, "disagree": 0}, "on_each_pair's_order": {"agree": 1, "disagree": 0}, "mean_difference": 0.175, "mean_absolute_difference_as_percent_of_the_mean_size": 1.2, "mean_absolute_difference_in_changes_between_members_as_percent_of_their_mean_size": 27.5}, "r²SCAN-D4 against ωB97M-V": {"on_each_member's_sign": {"agree": 2, "disagree": 0}, "on_each_pair's_order": {"agree": 1, "disagree": 0}, "mean_difference": 0.11, "mean_absolute_difference_as_percent_of_the_mean_size": 0.9, "mean_absolute_difference_in_changes_between_members_as_percent_of_their_mean_size": 65.0}, "B2GP-PLYP-D3(BJ) against ωB97M-V": {"on_each_member's_sign": {"agree": 2, "disagree": 0}, "on_each_pair's_order": {"agree": 1, "disagree": 0}, "mean_difference": -0.01, "mean_absolute_difference_as_percent_of_the_mean_size": 0.2, "mean_absolute_difference_in_changes_between_members_as_percent_of_their_mean_size": 15.0}, "CCSD(T) against ωB97M-V": {"on_each_member's_sign": {"agree": 2, "disagree": 0}, "on_each_pair's_order": {"agree": 1, "disagree": 0}, "mean_difference": -0.12, "mean_absolute_difference_as_percent_of_the_mean_size": 0.8, "mean_absolute_difference_in_changes_between_members_as_percent_of_their_mean_size": 50.0}}}]}